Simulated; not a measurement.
{"material": "amorphous Si₆₂B₂₂C₁₀N₆ at 2.080 g/cm³", "nominal_atomic_percent": {"B": 22.0, "C": 10.0, "N": 6.0, "Si": 62.0}, "how_its_cells_were_made": "Learned potentials (NEPs) cooled 6 melts of about 100 atoms (starting temperature 2900 to 3600 K) at 6.4 to 7.8 K/ps, at the stated density. Of several coolings of each, the amorphous one of lowest energy was annealed by the learned potential PET-MAD. The amorphous ones were 2 from NEP89 and 4 from the NEP fitted to PBEsol. VASP, in r²SCAN+rVV10 without spin, then relaxed each glass's atoms at 0 K. Springs hindered gas molecules from forming while it was hot. The density is an input. So fast a quench leaves far more dangling bonds than a real film has, and the composition may really crystallise or unmix.", "cell": "Number 6 of 6. One cell's values scatter about the glass's.", "atoms_in_the_cell": {"B": 22, "C": 10, "N": 6, "Si": 62}, "structure": {"method": "A learned potential's quench, last relaxed in r²SCAN+rVV10 by our DFT code.", "cubic_cell_side_angstrom": 12.035, "positions_angstrom": {"B": [[2.68, 10.42, 1.05], [6.13, 1.94, 5.3], [6.06, 0.39, 4.94], [8.63, 4.13, 7.21], [5.78, 3.3, 8.1], [9.1, 5.52, 9.99], [9.49, 5.23, 8.28], [7.17, 8.16, 10.8], [4.68, 1.12, 5.73], [5.15, 2.34, 6.81], [2.9, 7.0, 6.8], [3.34, 0.08, 6.08], [10.37, 4.46, 9.64], [11.88, 1.98, 7.47], [1.0, 12.03, 1.72], [3.04, 3.39, 0.87], [8.29, 4.15, 5.64], [4.82, 8.16, 9.39], [10.45, 1.75, 0.96], [5.0, 6.33, 10.18], [5.81, 10.4, 8.78], [4.68, 0.54, 7.48]], "C": [[2.91, 9.47, 11.83], [1.77, 11.62, 0.45], [4.68, 3.89, 7.17], [2.97, 4.18, 11.55], [5.89, 11.87, 8.23], [5.92, 7.51, 10.22], [3.4, 6.31, 8.15], [3.19, 0.04, 7.64], [10.26, 1.37, 2.54], [4.5, 9.67, 9.24]], "N": [[1.76, 11.09, 9.55], [0.64, 1.61, 8.49], [4.55, 11.92, 11.18], [2.59, 1.63, 10.28], [4.14, 6.86, 9.07], [3.18, 1.96, 1.04]], "Si": [[1.97, 6.96, 2.34], [1.96, 0.68, 8.94], [11.16, 11.69, 2.63], [0.62, 3.26, 2.47], [6.41, 5.08, 0.75], [9.6, 10.52, 1.27], [11.16, 11.24, 5.05], [8.16, 11.83, 10.07], [6.77, 8.43, 5.46], [7.65, 9.57, 9.35], [7.36, 2.49, 7.06], [7.84, 7.91, 3.3], [0.68, 9.46, 5.21], [5.88, 0.54, 10.15], [11.18, 3.57, 0.72], [10.24, 3.23, 8.14], [8.53, 8.78, 7.18], [9.71, 4.88, 2.24], [8.89, 10.89, 6.06], [4.1, 7.76, 3.17], [10.19, 8.4, 0.41], [9.45, 0.39, 11.93], [7.55, 10.05, 2.29], [1.81, 5.62, 11.53], [7.75, 0.31, 7.78], [11.03, 2.48, 3.91], [8.81, 7.21, 10.98], [2.49, 4.61, 2.45], [0.02, 4.3, 10.67], [2.13, 1.44, 2.45], [10.0, 4.46, 4.59], [7.68, 4.51, 10.8], [4.53, 10.12, 11.16], [2.51, 1.64, 4.81], [0.02, 8.56, 11.06], [6.32, 9.12, 0.35], [10.25, 6.94, 7.44], [3.12, 0.81, 11.72], [0.15, 1.31, 5.56], [1.74, 8.63, 7.25], [3.61, 10.05, 2.77], [3.01, 4.44, 8.0], [2.04, 7.83, 0.07], [6.05, 7.25, 1.81], [7.6, 3.71, 2.23], [0.07, 7.52, 3.83], [6.75, 3.67, 4.45], [11.55, 5.98, 5.59], [2.62, 10.81, 4.7], [2.92, 10.37, 8.43], [7.0, 10.72, 4.54], [4.76, 4.6, 11.22], [4.93, 4.8, 5.5], [2.16, 3.3, 10.07], [4.57, 7.19, 5.48], [12.01, 7.94, 8.71], [2.89, 4.05, 4.64], [1.72, 5.35, 6.19], [1.43, 10.43, 11.08], [8.48, 1.43, 1.89], [10.04, 7.23, 2.49], [6.0, 2.96, 10.04]]}}, "density": {"method": "It's an input.", "g_per_cm3": 2.08}, "pressure": {"method": "The static pressure at that density, in r²SCAN+rVV10 by our DFT code.", "known_error": "It was within 1.5 GPa of VASP's in 19 films. It depends on the quench, and isn't a prediction of a deposited film's stress.", "gpa": -3.9}, "thermal_conductivity": {"method": "Calculated by the harmonic theory of Allen and Feldman, in r²SCAN+rVV10 without spin, by our plane-wave PAW DFT code. That relaxed the cell's atoms again at its volume, to 0.003 eV/Å, and found its force constants by perturbation theory, at 500 eV and the k-point (¼, ¼, ¼). They were interpolated to 4×4×4 wavevectors. The long-ranged forces of the Born charges are left out in this cell, where the filled and empty levels at that k-point, which may be a defect's, lie within 0.5 eV, and the levels there are smeared by 0.05 eV. A mode's diffusivity sums its couplings to the others by the heat flux, and we gave that sum's delta function a Gaussian's standard deviation of 1.2 meV, which is four spacings of the lower half of the modes. The modes have Bose–Einstein statistics, and the structure is frozen at every temperature. Anharmonicity, the long free paths of sound waves, any electrons' heat and a film's interfaces are left out.", "known_error": "It failed its check, and can read far too low. For 17 films of silicon nitride, silicon and carbon at room temperature, it gave a median 0.7 of the measured value, and 0.4 to 1.0 for eight in ten. It told them apart no better than one constant does. Hydrogenated silicon came out at a third of the measured value, and a bulk diamond-like carbon at under a tenth. Three carbon films read 0.8 to 1.5 at room temperature, and 0.4 to 0.9 at 100 K.", "cautions": ["Some of these results are doubtful; see the notes after them."], "at_300_k_w_per_m_k": 0.713, "along_x_y_and_z_at_300_k_w_per_m_k": [0.645, 0.757, 0.735], "by_temperature_w_per_m_k": {"100 K": 0.39, "150 K": 0.536, "200 K": 0.624, "250 K": 0.678, "300 K": 0.713, "400 K": 0.751, "500 K": 0.771, "600 K": 0.783}, "notes_on_the_results": {"cautions": ["In this cell, halving or doubling the Gaussian changes the value at 100 K by 12%."]}}, "notes_on_the_results": {"remarks": ["The cells that count have small voids, as 2% of their volume lies over 2.5 Å from any atom."]}, "run_times": ["r²SCAN+rVV10 relaxation, perturbation theory and Allen–Feldman sums in our DFT code (100 atoms): 537 s on 16 vCPUs (AMD EPYC)."]}